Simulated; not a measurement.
{"series": "Crystals in P-62m with 3 Ni, 1+2 P and 3 X in the primitive cell: Hall coefficients", "what_changes": "the element X, and at times its site or the structure's type", "about": "These values are gathered from the members' own records, and the series may have further members that aren't given here. A pair of members is compared in the methods that have both. The methods disagree on it if two put it in opposite orders, each by more than any stated margin, and it's otherwise too close to tell if one is within that margin. Signs are counted likewise. A percentage is null where the mean size is within the margin. Agreement between methods doesn't show that they're right.", "quantities": [{"quantity": "the mean weak-field Hall coefficient at 295 K, for equal mean free paths, in 1e-10 m³/C", "methods_and_checks": ["Plane-wave PAW DFT, on perfect crystals at zero pressure, some of which may really be disordered, or stable only at another pressure or temperature. The main method is r²SCAN. Every method takes the main one's 0 K lattice. The transport is semiclassical, and the scattering isn't calculated: all states are assumed to have equal paths. The mean is a third of the Hall tensor's trace, and is negative for electrons. Our Hall coefficients missed their lab check, which was fixed beforehand for equal paths. In 15 nonmagnetic compounds at room temperature, two of them silicides and none an aluminide, the main method's differed from the measured ones by a median 59%, with one sign wrong, and 5 of 14 elements' signs were wrong too. For equal times the compounds' differed by 57%, with no sign wrong. With the phonons' own scattering they differed by 39%, with no sign wrong, in the 14 that gave a value. Most of the measurements are of films or were read off figures, and three doubtful ones were left out. Other studies of three of our worst misses, which we looked for only afterwards, differ from those used by up to tenfold and lie nearer to ours, so these figures may overstate our errors up to twofold."], "members": [{"member": "MoNiP (P-62m)", "note": "In HSE06 the program warned of a possible lower state, with a gap or unpaired spins, though true metals can get that warning too. None was searched for.", "r²SCAN": -5.79, "PBEsol": -5.25, "LAK": -6.05, "HSE06": -6.22, "r²SCAN with spin–orbit coupling": -5.96}, {"member": "NiRhP (P-62m)", "note": "The mean Hall coefficient's sign depends on the scattering: r²SCAN's for equal paths is the opposite of that for equal times, and so may be wrong.", "r²SCAN": 3.92, "PBEsol": 3.39, "LAK": 4.48, "HSE06": 4.3, "r²SCAN with spin–orbit coupling": 3.97}, {"member": "NiPdP (P-62m)", "note": "In HSE06 the program warned of a possible lower state, with a gap or unpaired spins, though true metals can get that warning too. None was searched for. For a field along at least one axis, the Hall coefficient's sign depends on the scattering.", "r²SCAN": 1.12, "PBEsol": 1.35, "LAK": 0.58, "HSE06": 0.64, "r²SCAN with spin–orbit coupling": 1.19}, {"member": "WNiP (P-62m)", "note": "In HSE06 the program warned of a possible lower state, with a gap or unpaired spins, though true metals can get that warning too. None was searched for.", "r²SCAN": -4.82, "PBEsol": -4.77, "LAK": -4.41, "HSE06": -4.32, "r²SCAN with spin–orbit coupling": -4.84}], "agreement": {"margin": 0.05, "all methods": {"on_each_member's_sign": {"agree": 4, "disagree": 0}, "on_each_pair's_order": {"agree": 6, "disagree": 0}}, "PBEsol against r²SCAN": {"on_each_member's_sign": {"agree": 4, "disagree": 0}, "on_each_pair's_order": {"agree": 6, "disagree": 0}, "mean_difference": 0.0725, "mean_absolute_difference_as_percent_of_the_mean_size": 8.6, "mean_absolute_difference_in_changes_between_members_as_percent_of_their_mean_size": 9.7}, "LAK against r²SCAN": {"on_each_member's_sign": {"agree": 4, "disagree": 0}, "on_each_pair's_order": {"agree": 6, "disagree": 0}, "mean_difference": 0.0425, "mean_absolute_difference_as_percent_of_the_mean_size": 11.3, "mean_absolute_difference_in_changes_between_members_as_percent_of_their_mean_size": 11.3}, "HSE06 against r²SCAN": {"on_each_member's_sign": {"agree": 4, "disagree": 0}, "on_each_pair's_order": {"agree": 6, "disagree": 0}, "mean_difference": -0.0075, "mean_absolute_difference_as_percent_of_the_mean_size": 11.4, "mean_absolute_difference_in_changes_between_members_as_percent_of_their_mean_size": 10.7}, "r²SCAN with spin–orbit coupling against r²SCAN": {"on_each_member's_sign": {"agree": 4, "disagree": 0}, "on_each_pair's_order": {"agree": 6, "disagree": 0}, "mean_difference": -0.0175, "mean_absolute_difference_as_percent_of_the_mean_size": 2.0, "mean_absolute_difference_in_changes_between_members_as_percent_of_their_mean_size": 2.3}}}, {"quantity": "the mean weak-field Hall coefficient at 295 K, for equal relaxation times, in 1e-10 m³/C", "methods_and_checks": ["Plane-wave PAW DFT, on perfect crystals at zero pressure, some of which may really be disordered, or stable only at another pressure or temperature. The main method is r²SCAN. Every method takes the main one's 0 K lattice. The transport is semiclassical, and the scattering isn't calculated: all states are assumed to have equal times. The mean is a third of the Hall tensor's trace, and is negative for electrons. Our Hall coefficients missed their lab check, which was fixed beforehand for equal paths. In 15 nonmagnetic compounds at room temperature, two of them silicides and none an aluminide, the main method's differed from the measured ones by a median 59%, with one sign wrong, and 5 of 14 elements' signs were wrong too. For equal times the compounds' differed by 57%, with no sign wrong. With the phonons' own scattering they differed by 39%, with no sign wrong, in the 14 that gave a value. Most of the measurements are of films or were read off figures, and three doubtful ones were left out. Other studies of three of our worst misses, which we looked for only afterwards, differ from those used by up to tenfold and lie nearer to ours, so these figures may overstate our errors up to twofold."], "members": [{"member": "MoNiP (P-62m)", "note": "In HSE06 the program warned of a possible lower state, with a gap or unpaired spins, though true metals can get that warning too. None was searched for.", "r²SCAN": -9.92, "PBEsol": -9.21, "LAK": -10.4, "HSE06": -10.4, "r²SCAN with spin–orbit coupling": -10.3}, {"member": "NiRhP (P-62m)", "note": "The mean Hall coefficient's sign depends on the scattering: r²SCAN's for equal paths is the opposite of that for equal times, and so may be wrong.", "r²SCAN": -0.083, "PBEsol": -0.148, "LAK": -0.021, "HSE06": -1.28, "r²SCAN with spin–orbit coupling": 0.059}, {"member": "NiPdP (P-62m)", "note": "In HSE06 the program warned of a possible lower state, with a gap or unpaired spins, though true metals can get that warning too. None was searched for. For a field along at least one axis, the Hall coefficient's sign depends on the scattering.", "r²SCAN": 0.828, "PBEsol": 1.16, "LAK": 0.642, "HSE06": 1.12, "r²SCAN with spin–orbit coupling": 1.04}, {"member": "WNiP (P-62m)", "note": "In HSE06 the program warned of a possible lower state, with a gap or unpaired spins, though true metals can get that warning too. None was searched for.", "r²SCAN": -9.33, "PBEsol": -9.23, "LAK": -9.14, "HSE06": -9.54, "r²SCAN with spin–orbit coupling": -10.9}], "agreement": {"margin": 0.05, "all methods": {"on_each_member's_sign": {"agree": 3, "disagree": 1}, "on_each_pair's_order": {"agree": 5, "disagree": 1}}, "PBEsol against r²SCAN": {"on_each_member's_sign": {"agree": 4, "disagree": 0}, "on_each_pair's_order": {"agree": 5, "disagree": 0, "too_close_to_tell": 1}, "mean_difference": 0.269, "mean_absolute_difference_as_percent_of_the_mean_size": 6.0, "mean_absolute_difference_in_changes_between_members_as_percent_of_their_mean_size": 6.2}, "LAK against r²SCAN": {"on_each_member's_sign": {"agree": 3, "disagree": 0, "too_close_to_tell": 1}, "on_each_pair's_order": {"agree": 6, "disagree": 0}, "mean_difference": -0.104, "mean_absolute_difference_as_percent_of_the_mean_size": 4.6, "mean_absolute_difference_in_changes_between_members_as_percent_of_their_mean_size": 5.4}, "HSE06 against r²SCAN": {"on_each_member's_sign": {"agree": 4, "disagree": 0}, "on_each_pair's_order": {"agree": 6, "disagree": 0}, "mean_difference": -0.399, "mean_absolute_difference_as_percent_of_the_mean_size": 10.8, "mean_absolute_difference_in_changes_between_members_as_percent_of_their_mean_size": 11.4}, "r²SCAN with spin–orbit coupling against r²SCAN": {"on_each_member's_sign": {"agree": 3, "disagree": 1}, "on_each_pair's_order": {"agree": 5, "disagree": 1}, "mean_difference": -0.399, "mean_absolute_difference_as_percent_of_the_mean_size": 11.4, "mean_absolute_difference_in_changes_between_members_as_percent_of_their_mean_size": 14.1}}}, {"quantity": "the transverse magnetoresistance at 295 K, in 10 T and for a path of 10 nm, in %", "methods_and_checks": ["Plane-wave PAW DFT, on perfect crystals at zero pressure, some of which may really be disordered, or stable only at another pressure or temperature. The main method is r²SCAN. Every method takes the main one's 0 K lattice. The transport is semiclassical, and the scattering isn't calculated: all states are assumed to have equal paths. It's a mean over three axes at right angles, and has no lab check."], "members": [{"member": "MoNiP (P-62m)", "note": "In HSE06 the program warned of a possible lower state, with a gap or unpaired spins, though true metals can get that warning too. None was searched for.", "r²SCAN": 0.8, "PBEsol": 0.94, "LAK": 0.77, "HSE06": 0.63, "r²SCAN with spin–orbit coupling": 0.83}, {"member": "NiRhP (P-62m)", "r²SCAN": 0.96, "PBEsol": 0.92, "LAK": 0.96, "HSE06": 0.99, "r²SCAN with spin–orbit coupling": 0.93}, {"member": "NiPdP (P-62m)", "note": "In HSE06 the program warned of a possible lower state, with a gap or unpaired spins, though true metals can get that warning too. None was searched for.", "r²SCAN": 2.0, "PBEsol": 2.0, "LAK": 1.8, "HSE06": 1.3, "r²SCAN with spin–orbit coupling": 1.9}, {"member": "WNiP (P-62m)", "note": "In HSE06 the program warned of a possible lower state, with a gap or unpaired spins, though true metals can get that warning too. None was searched for.", "r²SCAN": 0.87, "PBEsol": 0.89, "LAK": 0.86, "HSE06": 0.79, "r²SCAN with spin–orbit coupling": 1.1}], "agreement": {"margin": 0.01, "all methods": {"on_each_member's_sign": {"agree": 4, "disagree": 0}, "on_each_pair's_order": {"agree": 3, "disagree": 3}}, "PBEsol against r²SCAN": {"on_each_member's_sign": {"agree": 4, "disagree": 0}, "on_each_pair's_order": {"agree": 4, "disagree": 2}, "mean_difference": 0.03, "mean_absolute_difference_as_percent_of_the_mean_size": 4.3, "mean_absolute_difference_in_changes_between_members_as_percent_of_their_mean_size": 15.2}, "LAK against r²SCAN": {"on_each_member's_sign": {"agree": 4, "disagree": 0}, "on_each_pair's_order": {"agree": 6, "disagree": 0}, "mean_difference": -0.06, "mean_absolute_difference_as_percent_of_the_mean_size": 5.2, "mean_absolute_difference_in_changes_between_members_as_percent_of_their_mean_size": 16.8}, "HSE06 against r²SCAN": {"on_each_member's_sign": {"agree": 4, "disagree": 0}, "on_each_pair's_order": {"agree": 6, "disagree": 0}, "mean_difference": -0.23, "mean_absolute_difference_as_percent_of_the_mean_size": 21.2, "mean_absolute_difference_in_changes_between_members_as_percent_of_their_mean_size": 61.8}, "r²SCAN with spin–orbit coupling against r²SCAN": {"on_each_member's_sign": {"agree": 4, "disagree": 0}, "on_each_pair's_order": {"agree": 5, "disagree": 1}, "mean_difference": 0.0325, "mean_absolute_difference_as_percent_of_the_mean_size": 8.4, "mean_absolute_difference_in_changes_between_members_as_percent_of_their_mean_size": 28.5}}}]}